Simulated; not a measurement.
{"material": "amorphous La₅₃Zr₄₇ oxynitride with 25% N", "family": "amorphous high-κ oxides", "design": {"base": "La", "second": "Zr", "second_percent": 47, "third": null, "third_percent": 0, "fourth": null, "fourth_percent": 0, "nitrogen": 25}, "nominal_atomic_percent": {"La": 20.85, "N": 15.17, "O": 45.5, "Zr": 18.49}, "method": "One cell of this glass, which learned potentials quenched from the melt and DFT then relaxed. One cell's values scatter about the glass's. Springs kept the hot anions from pairing. So fast a quench leaves more disorder than a real glass has, and the composition may really crystallise or unmix. VASP then calculated the cells in r²SCAN+rVV10 at one k-point, without spin. A cell counts as relaxed if no force is over 0.15 eV/Å. A learned potential proposes how the ions follow a strain or a field, and directions in which it slides are pinned. That can leave one cell's modulus a fifth too high. The moduli are Voigt's averages, an upper bound. Neighbours are counted within 1.32 times the cation's usual distance to its three nearest anions, and their means are over the cations. The mean bond length averages each kind of bond's median. The formation energy is from the elements' crystals and molecules, whose runs had their own cutoff and k-meshes, with no correction. The electrons' responses are plain r²SCAN's. The spectrum is of independent electrons on a finer mesh, with the empty bands raised by HSE06's shift. Tauc's line is fitted where α is 30,000 to 200,000 per cm, and no gap is given where it ends well below the cells' lowest transitions. The index is at 633 nm, from ε∞ in a finite field, with that spectrum's dispersion.", "check_against_measurements": {"summary": "Against measurements on dense films and bulk glasses of oxides and oxynitrides, this method's mean error, and its root-mean-square error in a change, were: density 1% low and 5% (45 cases); Young's modulus 18% low and 21% (29 cases); index 1% high and 3% (34 cases); dielectric constant κ 3% low and 37% (76 cases); Tauc gap 13% low and 23% (31 cases, and 1 with no value). Over amorphous materials of all sorts, they were 1% high and 2% for 50 bond lengths, and 1% high and 13% for 53 coordination numbers. No formation energy or thermal conductivity was compared.", "properties": {"density": {"bar": "met", "least_change_taken_as_resolved": "12%"}, "Young's modulus": {"bar": "missed, with an error in a change of 21% (23% among films), against a bar of 11% and 64% for predicting no change", "least_change_taken_as_resolved": "26%"}, "refractive index": {"bar": "missed, with an error in a change of 4.1% among films, against a bar of 3.5% and 19% for predicting no change", "least_change_taken_as_resolved": "7%"}, "dielectric constant κ": {"bar": "missed, with an error in a change of 37% (45% among films), against a bar of 15% and 90% for predicting no change", "least_change_taken_as_resolved": "57%"}, "Tauc gap": {"bar": "missed, with an error in a change of 23%, against a bar of 9% and 39% for predicting no change", "least_change_taken_as_resolved": "26%"}, "mean bond length": {"bar": "missed, with an error in a change of 2.7% among films, against a bar of 2% and 22% for predicting no change", "least_change_taken_as_resolved": "4%"}, "mean coordination number": {"bar": "missed, with an error in a change of 13% (15% among films), against a bar of 10% and 69% for predicting no change", "least_change_taken_as_resolved": "17%"}}}, "known_limit": "In the comparison with measurements, five of nine films with much La or Zr had a calculated κ of 1.6 to 1.8 times the measured one, though two of LaLuO₃ had a third too little. So a rise in κ that comes from adding either may not be real.", "atoms_in_the_cell": {"La": 21, "N": 15, "O": 47, "Zr": 19}, "density_g_per_cm3": 5.901, "youngs_modulus_gpa": 80.96, "mean_coordination": 6.1, "mean_bond_length_angstrom": 2.326, "formation_energy_ev_per_atom": -3.138, "static_dielectric_constant": 27.158, "refractive_index": 2.312, "tauc_gap_ev": 3.339, "bulk_modulus_gpa": 93.837, "shear_modulus_gpa": 29.848, "electronic_dielectric_constant": 5.046, "hse06_gap_between_levels_at_gamma_ev": 2.963, "failures": [], "structure_from_the_learned_potential": {"cubic_cell_side_angstrom": 11.669, "positions_angstrom": {"La": [[4.815, 7.591, 8.074], [11.045, 5.786, 3.687], [2.149, 6.264, 0.973], [8.053, 6.587, 7.14], [5.711, 9.079, 4.758], [2.028, 3.327, 4.234], [2.104, 8.266, 4.187], [7.63, 6.196, 3.353], [10.596, 6.815, 10.256], [11.58, 3.469, 9.124], [10.765, 11.566, 3.338], [9.354, 3.425, 5.778], [2.695, 10.321, 8.15], [8.087, 9.389, 9.712], [4.245, 9.192, 11.282], [10.916, 8.978, 6.707], [1.922, 10.652, 1.534], [0.031, 0.701, 6.836], [1.686, 6.112, 7.28], [5.965, 1.11, 11.113], [2.318, 2.46, 11.537]], "N": [[4.258, 1.641, 4.085], [6.568, 1.623, 8.745], [6.215, 2.078, 1.761], [10.007, 2.138, 7.726], [8.314, 1.571, 4.461], [3.678, 10.465, 3.546], [4.419, 6.788, 10.77], [8.539, 2.107, 10.973], [1.41, 1.495, 8.773], [6.19, 6.632, 5.702], [9.382, 4.159, 2.251], [9.196, 10.407, 1.883], [4.619, 5.211, 8.113], [2.702, 4.113, 6.411], [7.963, 11.129, 7.762]], "O": [[1.973, 4.656, 10.152], [5.139, 10.712, 9.554], [6.254, 0.251, 5.774], [10.373, 4.387, 10.887], [6.859, 7.415, 9.158], [6.702, 8.267, 2.79], [7.949, 9.275, 5.51], [6.612, 8.536, 0.021], [4.131, 2.772, 9.398], [1.359, 0.564, 3.49], [3.834, 4.124, 0.605], [3.416, 7.008, 5.764], [0.381, 7.367, 5.572], [0.107, 7.241, 0.558], [0.896, 3.786, 1.531], [8.011, 4.301, 8.406], [8.401, 6.037, 11.004], [5.831, 3.439, 6.296], [6.552, 10.97, 3.263], [9.934, 11.497, 9.906], [9.915, 1.523, 1.792], [9.576, 8.078, 8.284], [0.006, 1.842, 11.187], [1.606, 6.217, 3.184], [9.143, 5.706, 5.256], [2.523, 8.068, 8.474], [11.389, 3.706, 4.834], [0.239, 9.471, 2.844], [2.146, 10.734, 10.628], [3.911, 0.636, 7.09], [10.27, 10.973, 5.55], [6.827, 3.82, 3.717], [5.38, 10.782, 0.879], [1.795, 1.681, 5.911], [4.929, 9.701, 6.98], [4.173, 4.618, 3.757], [11.312, 5.585, 8.296], [2.825, 8.471, 1.362], [3.417, 0.915, 1.096], [9.629, 7.364, 2.616], [6.252, 5.509, 1.425], [0.26, 10.511, 8.354], [9.676, 8.717, 11.235], [6.197, 4.36, 10.428], [7.661, 11.122, 11.398], [1.712, 10.329, 5.917], [11.457, 10.98, 0.428]], "Zr": [[8.661, 1.154, 8.881], [2.929, 2.367, 7.616], [4.859, 0.279, 2.543], [5.225, 3.925, 2.131], [7.187, 9.865, 1.656], [10.731, 3.298, 0.948], [5.819, 11.525, 7.789], [8.277, 4.089, 10.457], [8.156, 2.518, 2.585], [8.196, 11.205, 5.713], [4.601, 5.279, 5.705], [3.995, 4.894, 10.095], [0.386, 11.621, 10.135], [2.84, 0.1, 4.883], [9.483, 0.174, 0.24], [6.097, 2.074, 4.849], [6.44, 6.599, 11.274], [6.026, 3.583, 8.336], [10.492, 8.714, 1.455]]}}, "structure_relaxed_by_dft": {"cubic_cell_side_angstrom": 11.646, "positions_angstrom": {"La": [[4.792, 7.578, 8.066], [11.019, 5.746, 3.675], [2.148, 6.196, 1.008], [8.066, 6.661, 7.088], [5.672, 9.008, 4.759], [1.993, 3.33, 4.144], [2.084, 8.283, 4.151], [7.604, 6.173, 3.356], [10.569, 6.796, 10.267], [11.594, 3.506, 9.093], [10.753, 11.567, 3.351], [9.315, 3.436, 5.82], [2.693, 10.36, 8.129], [8.068, 9.368, 9.707], [4.224, 9.146, 11.258], [10.899, 9.005, 6.711], [1.932, 10.664, 1.515], [0.041, 0.778, 6.762], [1.669, 6.168, 7.242], [5.926, 1.089, 11.086], [2.362, 2.409, 11.435]], "N": [[4.265, 1.661, 4.035], [6.556, 1.63, 8.725], [6.246, 2.029, 1.75], [9.988, 2.148, 7.766], [8.312, 1.54, 4.496], [3.663, 10.445, 3.525], [4.405, 6.768, 10.745], [8.559, 2.095, 10.941], [1.442, 1.528, 8.711], [6.187, 6.584, 5.647], [9.371, 4.156, 2.249], [9.188, 10.39, 1.928], [4.552, 5.193, 8.099], [2.643, 4.179, 6.364], [7.935, 11.094, 7.74]], "O": [[1.953, 4.662, 10.192], [5.12, 10.682, 9.532], [6.211, 0.187, 5.741], [10.357, 4.378, 10.854], [6.841, 7.402, 9.139], [6.643, 8.211, 2.785], [7.958, 9.154, 5.564], [6.606, 8.486, 0.031], [4.113, 2.751, 9.415], [1.374, 0.613, 3.468], [3.835, 4.066, 0.614], [3.441, 7.044, 5.733], [0.378, 7.4, 5.557], [0.106, 7.19, 0.603], [0.88, 3.769, 1.571], [7.963, 4.341, 8.316], [8.391, 5.999, 10.975], [5.688, 3.394, 6.296], [6.555, 10.903, 3.286], [9.894, 11.435, 9.9], [9.903, 1.519, 1.798], [9.588, 8.096, 8.316], [0.036, 1.837, 11.142], [1.61, 6.171, 3.219], [9.15, 5.691, 5.245], [2.528, 8.115, 8.472], [11.336, 3.623, 4.852], [0.256, 9.475, 2.845], [2.131, 10.78, 10.604], [3.917, 0.658, 7.062], [10.236, 10.967, 5.552], [6.801, 3.775, 3.73], [5.366, 10.697, 0.904], [1.846, 1.721, 5.874], [4.9, 9.68, 6.969], [4.141, 4.626, 3.711], [11.29, 5.612, 8.274], [2.799, 8.453, 1.369], [3.487, 0.911, 1.05], [9.61, 7.354, 2.648], [6.244, 5.466, 1.42], [0.253, 10.563, 8.307], [9.651, 8.702, 11.256], [6.194, 4.346, 10.393], [7.629, 11.085, 11.416], [1.704, 10.364, 5.889], [11.431, 10.95, 0.421]], "Zr": [[8.656, 1.13, 8.876], [2.952, 2.41, 7.561], [4.896, 0.27, 2.531], [5.225, 3.881, 2.126], [7.174, 9.806, 1.658], [10.71, 3.287, 0.935], [5.807, 11.494, 7.765], [8.271, 4.067, 10.377], [8.154, 2.505, 2.612], [8.156, 11.123, 5.674], [4.548, 5.277, 5.658], [3.973, 4.88, 10.082], [0.366, 11.617, 10.097], [2.861, 0.122, 4.857], [9.461, 0.146, 0.264], [6.082, 2.044, 4.869], [6.439, 6.559, 11.243], [5.999, 3.585, 8.308], [10.486, 8.69, 1.488]]}}, "run_times": ["melt and quench on the learned potential PET-MAD-S 1.6 (with VASP's single points, to correct its pressure), 6 runs (99 to 102 atoms): 6,893 to 10,833 s each on 4 vCPUs (AMD EPYC, Intel Xeon).", "r²SCAN+rVV10 relaxation in VASP, 6 runs (99 to 102 atoms): 535 to 3,373 s each on 16 vCPUs (AMD EPYC, Intel Xeon).", "r²SCAN response to a field in VASP, 4 runs (99 to 102 atoms): 2,706 to 5,158 s each on 16 vCPUs (AMD EPYC, Intel Xeon).", "r²SCAN+rVV10 force constants in VASP, 4 runs (99 to 102 atoms): 1,245 to 1,795 s each on 16 vCPUs (AMD EPYC, Intel Xeon).", "r²SCAN+rVV10 elastic constants in VASP, 6 runs (99 to 102 atoms): 2,046 to 5,085 s each on 16 vCPUs (AMD EPYC, Intel Xeon).", "HSE06 levels in VASP, 4 runs (99 to 102 atoms): 488 to 1,560 s each on 16 vCPUs (AMD EPYC, Intel Xeon).", "r²SCAN optical spectrum in VASP, 4 runs (99 to 102 atoms): 1,593 to 1,848 s each on 16 vCPUs (AMD EPYC)."]}